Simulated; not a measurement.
{"formula": "K3PaV2O8", "space_group": "C2/m", "property": "refractive index and optical absorption", "method": {"name": "r²SCAN by independent particles, moved to HSE06's gap, without excitons, local fields, phonons or spin–orbit coupling", "program": "dft", "known_error": "We have no test on magnets, and in our tests on 54 other crystals with direct gaps over 1.2 eV, it missed the refractive index measured below the gap by 3% on average."}, "notes": ["The onsets share the error of HSE06's gap. In our tests on seven magnetic oxides of Ti or V, HSE06's gap was 0.9 to 2.2 eV wider than the measured one.", "The remaining notes are on the crystal's structure and ground state.", "Few compounds of Pa have been made, so a missing competing phase is likelier than usual.", "r²SCAN can choose the wrong magnetic order, or give one to a crystal that really has none."], "caution": "Some of these results are doubtful; see the notes after them.", "values": {"refractive_index_at_long_wavelengths": 1.91, "electronic_permittivity": 3.63, "refractive_index_at_589_nm": 2.0, "refractive_index_at_589_nm_by_polarisation": {"at 30° from a": 1.99, "along b": 2.0, "at 33° from c": 2.01}, "birefringence_at_long_wavelengths": 0.057, "birefringence_at_589_nm": 0.028, "abbe_number": null, "onset_of_direct_absorption_at_1_per_μm_eV": 2.69, "onset_above_band_gap_eV": 0.14, "onset_of_direct_absorption_at_10_per_μm_eV": 2.74, "direct_absorption_at_589_nm_per_μm": 0, "efficiency_of_an_ideal_solar_cell_0.5_μm_thick_by_direct_absorption_percent": 8.4}, "structure": {"cell": {"a": 10.246, "b": 5.979, "c": 7.589, "beta": 92.61}, "sites": [["K", "2a", 0, 0, 0], ["K", "4i", 0.324, 0, 0.3208], ["Pa", "2c", 0, 0, 0.5], ["V", "4i", 0.3443, 0, 0.7695], ["O", "4i", 0.1797, 0, 0.6549], ["O", "4i", 0.3253, 0, 0.984], ["O", "8j", 0.077, 0.2551, 0.323]], "relaxed_in": "r²SCAN", "starting_structure": "a calculated one from the Alexandria database"}, "ground_state": {"method": "r²SCAN", "program": "dft", "energy_above_hull_meV_per_atom": 76, "magnetic_order": "antiferromagnetic", "kind_of_order_is_decided_in_this_method": false}, "notes_on_the_results": {"notes": ["Every transition is moved up by 1.93 eV, which makes the least direct gap 2.63 eV, as in HSE06. The band gap in HSE06 is 2.55 eV, and without phonons nothing is absorbed between the two.", "The transition across r²SCAN's least direct gap is forbidden or nearly so: its Kane energy 2|p|²/m is under 0.01 eV. No transition at that point up to 3.0 eV higher has a mean Kane energy of 1 eV.", "The polarisations' onsets lie close together: their spread, from where one reaches 1 per μm to where all do, is 0.06 eV.", "Up to 10 eV, the mean ε₂, smoothed by 0.1 eV, has peaks of 1.0 at 2.8 eV, 2.3 at 3.8 eV, 3.7 at 6.7 eV and 4.6 at 9.4 eV.", "The mean index rises by 0.1446 from 656 to 486 nm, for an Abbe number of 6.9, which doesn't count, since the crystal absorbs at or near those wavelengths.", "Sunlight (AM1.5G) offers 5.6 mA/cm² above the band gap of 2.55 eV, of which a film 500 nm thick on a mirror, with no reflection at its front, absorbs 4.1 by direct transitions. With only the radiative loss of a perfect absorber with that gap, a film's efficiency would be 8.4%. That is as uncertain as the absorption near the edge.", "The shift exceeds the gap that it corrects, so the strength of the absorption near the edge is uncertain. Where that absorption is strong, the index is uncertain too, even at long wavelengths. In a magnet one shift for all transitions is crude, and those within an ion's own shell, which colour many such crystals, are missing. If p, d or f levels of Pa form a band edge, spin–orbit coupling mixes them, which can brighten a weak or forbidden transition, though not one that parity forbids. r²SCAN misplaces the f levels of Pa, so the transitions from or to them are unreliable.", "The remaining notes are on the crystal's structure and ground state.", "The crystal's relaxation began in space group P-3m1 with 14 atoms in the primitive cell, and didn't keep that symmetry.", "The magnetic order is undecided, since the lowest states are too close to rank with confidence.", "Without a U, the gap in r²SCAN of a compound with moments on an open d shell can be several times too narrow."]}, "run_times": {"this_property": ["HSE06 single point with band energies (28 atoms, 24 k-points, bands at 5 k-points, spin-polarised): 15 min on 16 vCPUs (Intel Xeon).", "r²SCAN single point with independent-particle optics, 2 runs (28 atoms, 108 k-points, spin-polarised): 1.9 min (1 k-point for the optics, 82 empty bands) and 31 min (138 empty bands, k·p interpolation between the k-points) on 16 vCPUs (Intel Xeon).", "Together these used 13 vCPU-hours."]}}